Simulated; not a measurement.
{"fragment": "Al(N(CH3)2)2(Me-amd)", "formula": "AlC8H21N4", "abbreviations": {"Me-amd": "N,N'-dimethylacetamidinate, C4H9N2"}, "face": "CoAl(110)", "about": "Part of a network of reactions for the thermal atomic layer deposition of CoAl on itself. The slab was cut from the crystal at rev-vdW-DF2's lattice (a = 2.839 Å), and is 6.2 Å thick, with its lowest 50% of atoms held and Al and Co outermost. It's the face that NiAl and RhAl have lowest in rev-vdW-DF2, and its surface energy is 5% above that of CoAl's own lowest, (210), at the middle of the film's range of chemical potentials. In rev-vdW-DF2's tests of this slab with Cl, CO and an adatom, a finer k-mesh than the energies' moved an energy of adsorption by up to 0.02 eV (0.8%), a wider cell (where the site was the same) by 0.006 eV (0.3%), and more held layers by 0.04 eV (1.9%), where the percentages are of those energies' mean size. The clean slab has no moment in rev-vdW-DF2, but r²SCAN+rVV10 has a magnetic state that is 41 meV an atom lower, which isn't used.", "method": "Plane-wave PAW DFT. rev-vdW-DF2 made the structures and vibrations, from starts that learned potentials proposed, and r²SCAN+rVV10, optB88-vdW and RPBE are single points on those structures. optB88-vdW is close kin to rev-vdW-DF2, so their agreement shows little, and RPBE has no dispersion, so it binds large fragments too weakly. A star marks what is adsorbed. Each fragment is alone in its cell on a clean face, where a film that grows is crowded and rough. Energies are electronic, with no zero-point energy unless they say so. The slab is Al56Co56, with its lowest 56 atoms held, in a cell of 1.60 nm² by 25 Å, with a dipole correction. Its k-mesh is 2×2 shifted for structures and 2×2 shifted for energies, which are extrapolated from a Gaussian smearing of 0.2 eV. Each energy had a search for lower electronic states. rev-vdW-DF2's also tested for a magnet, and the other methods have spin only where it found one. Free molecules and solids were relaxed in rev-vdW-DF2 too, in cells and meshes of their own, and each method has one cutoff for them and the slab. Atoms count as bonded within 1.22 times the sum of their covalent radii plus 0.1 Å, and hollows of different stacking aren't told apart. Wavenumbers are with the slab held still, so by the reduced mass the stretch of a bond to one of its atoms is too low, by up to about half where that atom is much the lighter.", "search": "The learned potential PET-MAD relaxed 112 starts, which were made by docking it at random sites. It then tried 96 changes to the lowest. Another learned potential relaxed 144 more starts. DFT relaxed 4 of the proposed structures.", "known_errors": ["Against 9 binding energies of H, O and small molecules on Ru, Rh and Ir, derived from measurements, the mean absolute error was 0.33 eV (29% of the mean size) in rev-vdW-DF2, 0.49 (43%) in r²SCAN+rVV10, 0.33 (29%) in optB88-vdW and 0.29 (25%) in RPBE. In rev-vdW-DF2, all of them were too strong. RPBE's error is mostly that of NH₃ and two alkanes, which it binds too weakly or not at all. In rev-vdW-DF2, 7 differences between them of over 0.2 eV (0.61 on average) were 25% off, and 100% had the right sign. So rev-vdW-DF2 missed our pass mark (0.2 eV and 25%, with differences under 50% off and 85% right in sign). Trends between faces are barely tested. No measured case had a halogen, a precursor or a large ligand, or was on Mo or a compound.", "In all 26 whole reactions that were checked against tabulated enthalpies (of metal halides, carbonyls and RuO₄), all four methods put the way from the gaseous precursor to the film too far uphill, by a mean 1.6 to 1.9 eV a molecule (47% to 57% of the mean size). Their spread doesn't show this error, and how it's shared among the steps is unknown.", "A random 75 early fragments were searched again, about three times as hard and from another seed. In rev-vdW-DF2 that found a state over 0.1 eV lower (3% of a mean formation energy) in 6 of them, by at most 0.8 eV. The larger ones among them had had about 50 to 65 starts on PET-MAD, where later ones have 112."], "first_starts_that_became_something_else_on_PET-MAD": {"Al(N(CH3)2)2* + Me-amd*": 5, "Al(N(CH3)2)(Me-amd)* + N(CH3)2*": 2}, "adsorption_energy_eV": {"reaction": "Al(N(CH3)2)2(Me-amd)(g) → Al(N(CH3)2)2(Me-amd)*", "rev-vdW-DF2": -2.21, "r²SCAN+rVV10": -2.47, "optB88-vdW": -2.26, "RPBE": 0.31, "range": "2.78 eV, 153% of their mean size (0.26 eV without RPBE)", "signs": "differ, but only by RPBE's"}, "formation_energy_eV": {"reaction": "Al(solid) + 8 CH4(g) + 4 NH3(g) → Al(N(CH3)2)2(Me-amd)* + 11.5 H2(g)", "rev-vdW-DF2": 4.5, "r²SCAN+rVV10": 5.3, "optB88-vdW": 4.05, "RPBE": 9.03, "range": "4.98 eV, 87% of their mean size (1.25 eV without RPBE)", "signs": "agree"}, "desorption": {"about": "Whole, by detailed balance with an ideal gas, assuming that every collision sticks with no barrier, on 15 sites a nm². It may react sooner. The adsorbate's atoms vibrate harmonically on a rigid slab, with imaginary modes and those under 50 cm⁻¹ raised to that, which understates the entropy of what is loosely bound.", "°C": [200, 300, 400], "rev-vdW-DF2_zero_point_change_on_adsorbing_eV": 0.06, "free_energy_of_adsorption_at_10_Pa_eV": {"rev-vdW-DF2": [-0.43, -0.06, 0.3], "r²SCAN+rVV10": [-0.69, -0.32, 0.04], "optB88-vdW": [-0.48, -0.11, 0.25]}, "log10_rate_constant_per_s": {"rev-vdW-DF2": [-0.8, 3.1, 5.9], "r²SCAN+rVV10": [-3.6, 0.9, 4.0], "optB88-vdW": [-1.4, 2.7, 5.5], "range": [2.8, 2.2, 1.9]}, "unbound_at_this_structure_or_too_weakly_bound_for_a_rate_in": ["RPBE"]}, "in_rev-vdW-DF2": {"bonded": "Al to 2 Al and 1 Co; N to 1 Al (×2); N to 1 Co", "bonds_to_the_slab_Å": {"Al1–Co(s)": [2.37], "Al1–Al(s)": [2.77, 2.86], "N6–Al(s)": [2.1], "N24–Co(s)": [2.0], "N30–Al(s)": [2.07]}, "own_bonds_Å": {"Al1–N6": 1.98, "C2–N6": 1.48, "N6–C7": 1.48, "Al1–N15": 1.83, "C11–N15": 1.45, "N15–C16": 1.45, "C20–N24": 1.47, "N24–C25": 1.31, "C25–C26": 1.51, "Al1–N30": 2.1, "C25–N30": 1.39, "N30–C31": 1.48}, "bader_charge_e": -0.33, "bader_charges_e": {"Al1": 2.22, "C2": 0.31, "N6": -1.46, "C7": 0.27, "C11": 0.36, "N15": -1.38, "C16": 0.36, "C20": 0.29, "N24": -1.13, "C25": 0.95, "C26": 0.02, "N30": -1.44, "C31": 0.29}, "work_function_eV": {"clean": 5.01, "with_it": 3.92}, "d_band_centre_of_the_bonded_atoms_when_clean_eV": -0.72, "largest_move_of_a_slab_atom_Å": 0.27, "wavenumbers_cm-1": "47 56 62 78 80 108 125 133 143 157 171 181 189 193 196 207 213 225 238 245 262 274 285 299 318 325 358 373 393 398 422 469 512 532 563 608 612 784 881 940 965 995 1012 1014 1048 1067 1067 1077 1088 1091 1094 1099 1119 1124 1127 1158 1190 1243 1277 1349 1363 1372 1386 1388 1398 1399 1403 1404 1413 1414 1416 1424 1428 1434 1443 1447 1450 1456 1463 1470 1535 2805 2807 2816 2828 2841 2854 2886 2901 2906 2932 2933 2940 2946 2951 2967 2982 2990 3015 3030 3060 3078", "poses_and_their_eV_above_it_on_the_structures_mesh": [["Al to 2 Al and 1 Co; N to 1 Al (×2); N to 1 Co", 0.0], ["Al to 2 Al and 1 Co; N to 1 Al (×2)", 0.04], ["Al to 1 Al and 2 Co; N to 1 Co; N to 1 Al and 1 Co; H to 1 Co", 0.13], ["Al to 1 Al and 2 Co; N to 1 Co (×2); C to 1 Co; N to 1 Al and 1 Co", 0.23]], "structure_Å": "Al1 0.00 0.00 2.13; C2 0.03 2.99 3.11; H3 0.65 3.89 2.97; H4 0.00 2.76 4.20; H5 -0.97 3.23 2.76; N6 0.61 1.87 2.34; C7 2.04 1.78 2.71; H8 2.16 1.50 3.77; H9 2.55 2.75 2.56; H10 2.57 1.03 2.10; C11 0.56 -0.39 4.92; H12 1.60 -0.45 5.32; H13 -0.09 -0.90 5.66; H14 0.27 0.67 4.91; N15 0.45 -0.98 3.60; C16 0.78 -2.38 3.63; H17 0.73 -2.83 2.62; H18 1.80 -2.57 4.02; H19 0.08 -2.96 4.28; C20 -2.89 -3.39 2.57; H21 -3.23 -3.30 3.61; H22 -2.05 -4.10 2.54; H23 -3.72 -3.82 1.99; N24 -2.50 -2.11 1.96; C25 -2.46 -1.06 2.75; C26 -2.78 -1.13 4.22; H27 -3.85 -1.30 4.39; H28 -2.22 -1.95 4.70; H29 -2.49 -0.21 4.73; N30 -2.10 0.17 2.21; C31 -2.71 1.34 2.90; H32 -2.24 1.58 3.86; H33 -2.61 2.20 2.23; H34 -3.79 1.17 3.05; Al(s) 0.31 2.04 0.27; Al(s) -2.04 0.34 0.15; Co(s) 0.32 -0.44 -0.18; Co(s) -2.10 -2.17 0.01"}, "run_times": ["a search for a fragment's poses with the learned potential PET-MAD (146 atoms): 1,956 s on 16 vCPUs (Intel Xeon).", "relaxations with a learned potential, and not DFT (146 atoms): 34 s on one shared H100.", "rev-vdW-DF2 relaxation of a slab, 5 runs (112 to 146 atoms): 90 to 1,031 s each on 16 vCPUs (AMD EPYC, Intel Xeon).", "rev-vdW-DF2 single point on a slab, with a search for lower electronic states, 4 runs (112 to 146 atoms): 39 to 3,884 s each on 16 vCPUs (AMD EPYC, Intel Xeon).", "r²SCAN+rVV10 single point on a slab, with a search for lower electronic states, 2 runs (112 to 146 atoms): 229 to 276 s each on 16 vCPUs (AMD EPYC, Intel Xeon).", "optB88-vdW single point on a slab, with a search for lower electronic states, 2 runs (112 to 146 atoms): 59 to 206 s each on 16 vCPUs (AMD EPYC, Intel Xeon).", "RPBE single point on a slab, with a search for lower electronic states, 2 runs (112 to 146 atoms): 37 to 65 s each on 16 vCPUs (AMD EPYC, Intel Xeon).", "rev-vdW-DF2 force constants of an adsorbate by finite differences in the DFT code, 6 runs (146 atoms): 803 to 2,565 s each on 16 vCPUs (AMD EPYC, Intel Xeon)."]}